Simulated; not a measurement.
{"material": "amorphous SiO₂/largely crystalline HfO₂ with an oxide layer of 50% Al and 50% Hg", "family": "dipole layers between amorphous silica and largely crystalline hafnia", "design": {"dopant": "Hg", "codopant": "Al", "share": 50}, "added_cations_1e14_per_cm2": {"Al": 3.63, "Hg": 3.63}, "method": "Learned potentials made this structure. NEP89 quenched the two films, and PET-MAD relaxed them, and then, with every mass set to 25 u, melted the middle of the stack at 5000 K, held it at 3200 K for 4.5 ps, cooled it to 1400 K in 9 ps and then to 100 K, and relaxed it. r²SCAN at 500 eV (PAW, Γ point, dipole correction) then relaxed it for up to 12 steps, towards 0.12 eV/Å. Atoms tagged 0 stayed where the potentials put them, and those tagged 2 moved as one body. The undoped stacks' and crystalline oxides' values were calculated beforehand in the DFT code, with the same PAW files. A threshold shift is the vacuum step of a blank, which is the same stack with a layer of HfO₂, less this stack's.", "check_against_measurements": "This method missed its check: for six elements, differences between mean shifts were 0.32 V off, where 0.25 was allowed and predicting no change gives 0.44. That supports a large change's direction, and not its size. The other quantities are unchecked. Measured with Al alone, in other stacks: +40 mV for each 10¹⁴/cm² (Suarez-Segovia et al., IEEE Electron Device Letters), and +0.12 V for 0.56 nm of its oxide (Zheng et al., IEEE Transactions on Electron Devices, 2022). No measured shift was compared for Hg.", "limits": "There is no silicon channel, gate metal or fixed charge, and the layer was put at the interface by hand. The potentials have no explicit long-range electrostatics. PET-MAD's energies favour large dipoles more than r²SCAN's do, so it probably exaggerates differences between layers. The slab's free faces can set its gap. The melt's height is fixed by an assumed volume for each oxide, which the added thickness mostly repeats.", "note": "This is one small glass. Its step scatters from glass to glass by 0.6 to 1.2 V, depending on the layer, so only the mean of many is a prediction. A state's shares are as the DFT code divides it among the atoms, and another division would give other shares.", "zero_of_the_shifts": "The blank only adds HfO₂ to HfO₂, which should shift nothing, yet its vacuum step lies 0.26 ± 0.05 V from that of the stack with no layer, for an unknown cause. So the zero of these shifts is unsure by about that much, and those from the blank were mostly more negative than the measured ones.", "threshold_shift_of_all_cells_V": {"mean": -0.323, "standard_error": 0.075, "cells": 103, "mean_from_the_stack_with_no_layer": -0.052}, "r2SCAN": {"vacuum_step_hafnia_less_silica_eV": -0.388, "slab_gap_eV": 2.351, "highest_filled_state_shares": {"O": 0.76, "Si": 0.0, "Hf": 0.05, "Hg": 0.18, "Al": 0.0}, "lowest_empty_state_shares": {"O": 0.5, "Si": 0.04, "Hf": 0.0, "Hg": 0.45, "Al": 0.01}, "threshold_shift_V": -0.978, "largest_force_left_eV_per_angstrom": 0.113, "dopants": {"Al": {"effective_coordination_number": 4.21, "oxygen_bond_angstrom": 1.794, "share_of_its_oxygens_on_Si": 0.18, "share_of_its_oxygens_on_Hf": 0.88}, "Hg": {"effective_coordination_number": 2.3, "oxygen_bond_angstrom": 2.031, "share_of_its_oxygens_on_Si": 0.44, "share_of_its_oxygens_on_Hf": 0.44}}, "Si_O_Si_bridges": 40, "oxygens_on_one_Si": 17, "O_O_bonds": 0}, "structure_from_the_learned_potentials": {"cell_angstrom": [10.5, 10.5, 29.0], "elements": "O O O O O Si Si O Si Si Si Si O O O O O O Si O O O Si O Si Si O Si Si O O O O O O Si O O O O Si O O O O Si Si Si O O O Si Si Si O O O O O O O Si O O O Si O O Si Si O O Hf O O O Hf Hf O O O O Hf O O Hf O O Hf O Hf O O O Hf O O O O O Hf Hf O O O O O O O Hf O O O O O O O Hf Hf Hf Hf O O O O O Hf O O Hf Hf O O Hf Hf O O Hf Hf O Hf Hf O O Hg O O Hg O Al O O O O O O Hg Hg Al O Al Al", "tags": "000111011101001011000011101100111010001100010100101011000010011110001111122112112121112111222211122221122222211211121122211122222212112112111221111111111111111111", "positions_angstrom": [[0.65, 7.372, 8.737], [7.923, 1.244, 8.966], [8.606, 9.774, 5.953], [0.605, 3.73, 12.05], [2.519, 10.248, 11.352], [7.486, 7.18, 10.055], [7.054, 9.508, 6.396], [8.983, 7.706, 10.258], [8.08, 2.848, 9.354], [2.554, 10.221, 13.003], [3.577, 5.791, 7.328], [3.223, 7.54, 18.806], [9.646, 9.429, 8.261], [1.666, 3.479, 5.401], [7.321, 5.92, 11.026], [0.365, 2.667, 7.499], [9.707, 6.975, 14.975], [1.005, 5.738, 13.579], [6.63, 6.561, 7.131], [2.725, 1.775, 7.022], [2.504, 6.864, 6.729], [7.392, 6.573, 8.576], [10.07, 2.559, 11.72], [0.408, 1.242, 11.317], [7.254, 5.058, 13.974], [6.426, 0.661, 8.703], [5.545, 0.473, 10.051], [10.084, 5.582, 14.334], [10.016, 9.482, 6.692], [9.395, 3.806, 5.628], [9.316, 3.025, 10.358], [6.414, 8.344, 10.292], [2.076, 8.744, 18.909], [0.58, 0.2, 6.51], [6.269, 4.541, 12.767], [1.262, 1.297, 7.512], [8.175, 3.65, 7.941], [7.003, 2.709, 5.702], [6.797, 3.399, 10.252], [4.854, 5.049, 10.54], [0.353, 3.848, 6.352], [1.536, 0.612, 8.941], [5.041, 6.431, 7.42], [2.811, 3.282, 10.225], [3.737, 4.37, 6.582], [3.349, 2.495, 14.253], [5.783, 1.675, 6.011], [3.136, 2.977, 6.017], [8.823, 5.014, 13.431], [4.432, 2.27, 5.284], [7.489, 1.3, 15.569], [7.929, 3.869, 6.355], [3.268, 4.832, 10.211], [1.194, 0.152, 10.471], [6.676, 9.743, 7.968], [6.801, 7.912, 6.226], [5.627, 1.62, 7.646], [6.175, 0.134, 5.569], [3.856, 9.18, 13.237], [0.434, 5.36, 6.969], [0.163, 8.031, 6.276], [10.138, 8.416, 9.425], [0.394, 9.277, 10.527], [7.06, 6.497, 14.689], [2.84, 3.808, 13.455], [0.928, 6.899, 7.182], [2.892, 5.455, 8.759], [7.207, 5.324, 6.244], [6.309, 4.681, 11.149], [1.76, 4.666, 12.628], [2.464, 5.535, 11.442], [0.122, 1.615, 15.567], [8.195, 7.397, 16.204], [1.533, 0.126, 21.703], [10.278, 8.231, 23.713], [8.561, 8.06, 18.48], [8.944, 2.616, 14.981], [3.28, 1.542, 22.186], [2.912, 1.232, 13.336], [1.309, 0.629, 17.542], [6.782, 0.172, 23.658], [6.693, 8.867, 16.772], [10.278, 6.791, 22.19], [9.187, 2.236, 13.034], [0.737, 8.478, 16.677], [8.497, 5.745, 19.46], [5.029, 7.905, 21.899], [4.428, 8.86, 18.999], [1.464, 0.128, 19.492], [3.293, 0.946, 19.929], [5.03, 9.378, 23.288], [8.541, 5.377, 21.704], [3.28, 0.173, 23.659], [8.527, 7.903, 21.902], [8.583, 2.492, 19.111], [3.191, 6.617, 20.147], [1.361, 9.707, 13.943], [6.776, 8.231, 23.716], [5.029, 2.657, 21.896], [6.781, 5.422, 23.658], [5.03, 4.128, 23.287], [1.676, 4.932, 19.563], [8.44, 0.522, 18.087], [10.283, 5.422, 23.663], [3.28, 5.423, 23.661], [3.281, 8.233, 23.714], [8.541, 0.125, 21.704], [1.532, 5.375, 21.704], [10.282, 0.171, 23.661], [6.179, 7.859, 18.543], [4.33, 5.763, 15.241], [8.53, 2.654, 21.901], [1.886, 6.428, 18.179], [10.338, 6.515, 20.09], [2.832, 2.346, 15.757], [1.529, 7.904, 21.903], [6.835, 6.262, 17.32], [0.336, 10.026, 15.657], [3.278, 6.793, 22.188], [6.777, 6.792, 22.19], [1.53, 9.378, 23.289], [5.217, 3.979, 17.131], [6.798, 6.672, 20.072], [5.608, 0.982, 17.554], [5.035, 0.13, 21.703], [10.282, 2.981, 23.711], [8.53, 9.377, 23.288], [6.778, 2.982, 23.712], [1.533, 2.654, 21.899], [1.532, 4.127, 23.288], [8.583, 9.936, 19.737], [3.282, 2.982, 23.713], [10.138, 1.314, 20.006], [0.262, 7.717, 18.42], [6.779, 1.544, 22.188], [3.192, 3.836, 19.766], [7.323, 4.068, 19.37], [8.533, 4.127, 23.288], [5.173, 0.292, 19.433], [6.899, 1.455, 20.056], [5.81, 2.446, 16.111], [10.281, 1.541, 22.187], [5.031, 5.378, 21.702], [4.42, 6.823, 17.853], [4.164, 1.883, 10.166], [9.521, 6.015, 17.543], [8.912, 9.482, 15.748], [5.225, 4.054, 19.628], [9.902, 4.114, 19.342], [10.102, 4.335, 17.295], [10.179, 4.349, 15.438], [8.876, 3.03, 17.196], [6.67, 9.4, 19.781], [1.197, 3.672, 17.677], [7.215, 3.836, 15.081], [4.942, 2.378, 14.377], [5.164, 8.832, 11.689], [3.987, 7.425, 14.345], [7.605, 10.394, 16.636], [10.431, 9.247, 19.768], [1.43, 2.209, 16.734], [5.205, 5.662, 16.738]]}, "structure_after_r2SCAN": {"cell_angstrom": [10.5, 10.5, 29.0], "elements": "O O O O O Si Si O Si Si Si Si O O O O O O Si O O O Si O Si Si O Si Si O O O O O O Si O O O O Si O O O O Si Si Si O O O Si Si Si O O O O O O O Si O O O Si O O Si Si O O Hf O O O Hf Hf O O O O Hf O O Hf O O Hf O Hf O O O Hf O O O O O Hf Hf O O O O O O O Hf O O O O O O O Hf Hf Hf Hf O O O O O Hf O O Hf Hf O O Hf Hf O O Hf Hf O Hf Hf O O Hg O O Hg O Al O O O O O O Hg Hg Al O Al Al", "tags": "000111011101001011000011101100111010001100010100101011000010011110001111122112112121112111222211122221122222211211121122211122222212112112111221111111111111111111", "positions_angstrom": [[0.65, 7.372, 8.737], [7.923, 1.244, 8.966], [8.606, 9.774, 5.953], [0.689, 3.772, 11.988], [2.564, 10.287, 11.335], [7.479, 7.193, 10.05], [7.054, 9.508, 6.396], [8.945, 7.798, 10.256], [8.114, 2.845, 9.352], [2.629, 10.395, 12.982], [3.577, 5.791, 7.328], [3.321, 7.668, 18.65], [9.646, 9.429, 8.261], [1.666, 3.479, 5.401], [7.413, 5.897, 10.979], [0.365, 2.667, 7.499], [9.712, 7.174, 14.785], [0.982, 5.906, 13.394], [6.63, 6.561, 7.131], [2.725, 1.775, 7.022], [2.504, 6.864, 6.729], [7.392, 6.573, 8.576], [10.131, 2.62, 11.653], [0.433, 1.256, 11.314], [7.267, 5.223, 13.893], [6.426, 0.661, 8.703], [5.561, 0.461, 10.054], [10.087, 5.763, 14.187], [10.016, 9.482, 6.692], [9.395, 3.806, 5.628], [9.416, 3.047, 10.256], [6.308, 8.252, 10.281], [2.192, 8.889, 18.705], [0.58, 0.2, 6.51], [6.253, 4.653, 12.734], [1.262, 1.297, 7.512], [8.175, 3.65, 7.941], [7.003, 2.709, 5.702], [6.862, 3.378, 10.29], [4.927, 5.052, 10.442], [0.353, 3.848, 6.352], [1.536, 0.612, 8.941], [5.041, 6.431, 7.42], [2.864, 3.306, 10.252], [3.737, 4.37, 6.582], [3.432, 2.636, 14.152], [5.783, 1.675, 6.011], [3.136, 2.977, 6.017], [8.823, 5.152, 13.319], [4.432, 2.27, 5.284], [7.561, 1.478, 15.416], [7.929, 3.869, 6.355], [3.331, 4.85, 10.196], [1.219, 0.163, 10.477], [6.676, 9.743, 7.968], [6.801, 7.912, 6.226], [5.627, 1.62, 7.646], [6.175, 0.134, 5.569], [3.982, 9.439, 13.295], [0.434, 5.36, 6.969], [0.163, 8.031, 6.276], [10.149, 8.432, 9.433], [0.442, 9.275, 10.523], [7.078, 6.677, 14.567], [2.842, 3.989, 13.497], [0.928, 6.899, 7.182], [2.892, 5.455, 8.759], [7.207, 5.324, 6.244], [6.356, 4.7, 11.121], [1.786, 4.776, 12.573], [2.551, 5.601, 11.398], [0.224, 1.823, 15.385], [8.275, 7.602, 16.086], [1.669, 0.222, 21.55], [10.413, 8.327, 23.56], [8.669, 8.212, 18.324], [9.006, 2.793, 14.867], [3.416, 1.639, 22.034], [2.962, 1.443, 13.159], [1.33, 0.752, 17.383], [6.918, 0.269, 23.505], [6.734, 9.005, 16.668], [10.414, 6.887, 22.037], [9.176, 2.364, 12.917], [0.731, 8.602, 16.522], [8.617, 5.839, 19.324], [5.165, 8.002, 21.747], [4.538, 8.992, 18.901], [1.576, 0.246, 19.349], [3.42, 1.056, 19.752], [5.166, 9.475, 23.135], [8.677, 5.474, 21.551], [3.416, 0.27, 23.507], [8.662, 8.0, 21.749], [8.717, 2.604, 18.96], [3.316, 6.745, 19.989], [1.439, 9.92, 13.928], [6.912, 8.328, 23.563], [5.165, 2.753, 21.743], [6.917, 5.518, 23.506], [5.166, 4.225, 23.134], [1.785, 5.049, 19.412], [8.576, 0.66, 17.931], [10.418, 5.518, 23.51], [3.416, 5.52, 23.508], [3.416, 8.33, 23.561], [8.677, 0.222, 21.551], [1.668, 5.472, 21.551], [10.418, 0.268, 23.508], [6.276, 7.976, 18.429], [4.416, 5.91, 15.129], [8.666, 2.751, 21.748], [1.996, 6.558, 18.03], [10.464, 6.624, 19.939], [3.002, 2.362, 15.675], [1.665, 8.0, 21.75], [6.933, 6.397, 17.189], [0.33, 10.209, 15.606], [3.414, 6.89, 22.036], [6.913, 6.889, 22.037], [1.666, 9.475, 23.136], [5.278, 4.109, 17.006], [6.937, 6.78, 19.929], [5.846, 1.045, 17.373], [5.17, 0.226, 21.55], [10.418, 3.078, 23.558], [8.666, 9.474, 23.136], [6.914, 3.079, 23.56], [1.668, 2.75, 21.747], [1.668, 4.224, 23.136], [8.7, 10.059, 19.576], [3.418, 3.078, 23.56], [10.272, 1.431, 19.853], [0.367, 7.84, 18.286], [6.915, 1.641, 22.035], [3.294, 3.948, 19.594], [7.445, 4.166, 19.236], [8.669, 4.224, 23.135], [5.305, 0.393, 19.31], [7.043, 1.551, 19.902], [5.875, 2.6, 15.957], [10.417, 1.637, 22.034], [5.167, 5.475, 21.549], [4.518, 6.985, 17.684], [4.198, 1.889, 10.219], [9.623, 6.153, 17.402], [8.905, 9.679, 15.641], [5.336, 4.188, 19.497], [10.045, 4.228, 19.178], [10.212, 4.486, 17.137], [10.23, 4.546, 15.291], [8.986, 3.181, 17.05], [6.793, 9.511, 19.656], [1.313, 3.82, 17.466], [7.26, 4.018, 15.018], [5.031, 2.539, 14.201], [5.19, 8.94, 11.71], [4.121, 7.648, 14.361], [7.544, 10.604, 16.558], [10.556, 9.369, 19.634], [1.526, 2.334, 16.575], [5.315, 5.794, 16.617]]}, "run_times": ["melt and quench of 2 cells with the learned potential PET-MAD, 64 runs (162 atoms): 2,296 to 6,358 s each on 4 vCPUs (AMD EPYC, Intel Xeon).", "r²SCAN relaxation, 126 runs (162 atoms): 115 to 1,462 s each on 16 vCPUs (AMD EPYC, Intel Xeon).", "HSE06 single point, 4 runs (162 atoms): 617 to 666 s each on 16 vCPUs (AMD EPYC)."]}